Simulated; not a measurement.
{"formula": "LaIr4In", "space_group": "F-43m", "property": "relaxed structure and formation energy", "method": {"name": "r²SCAN", "program": "our DFT code", "known_error": "On alloys and other crystals with few anions or none in our tests, it missed measured formation enthalpies by 0.05 eV per atom and volumes by 1.5% on average. Its competing phases and elements may have used any of our builds. Put on one zero, their energies agreed within 0.13 meV per atom in nine of ten, but about one magnetic run in fifty ended in another state."}, "notes": ["A learned potential took the relaxation's first steps, and DFT finished it. No distortion of lower symmetry was looked for, except any that an order of spins or orbitals brings, so the crystal may be unstable against one.", "The values with spin–orbit coupling rest on a further run, with no atom moved. All the others leave it out. In our tests on six compounds, our DFT code and VASP differed by 0.01 eV per atom on average in the coupling's effect on the formation energy.", "The hull is built from a list of measured and predicted phases of these elements, in the same method. Most of those were relaxed by a learned potential and then loosely by DFT, which in a few left the potential's cell as it was.", "In our tests the cohesive energies of 22 transition metals missed by 0.4 eV per atom on average, and a compound carries its elements' errors in proportion.", "The states at the Fermi level are averaged over about 0.1 eV.", "The formation energy is relative to double hcp La, fcc Ir and tetragonal In.", "Our list of phases has no other structure of this formula, so none was compared."], "caution": "Some of these results are doubtful; see the notes after them.", "values": {"formation_energy_eV_per_atom": -0.352, "energy_above_hull_meV_per_atom": 109, "cohesive_energy_eV_per_atom": 6.16, "band_gap_eV": 0.0, "states_at_fermi_level_per_eV_per_atom": 1.14, "unenhanced_sommerfeld_coefficient_mJ_per_K2_per_mol_of_atoms": 2.68, "density_g_per_cm3": 15.57, "volume_Å3_per_atom": 18.18, "magnetic_order": "none", "formation_energy_with_spin_orbit_eV_per_atom": -0.368, "band_gap_with_spin_orbit_eV": 0.0, "states_at_fermi_level_with_spin_orbit_per_eV_per_atom": 0.98, "dimensions_of_bonding": 3, "is_polar": false, "nearest_neighbours_Å": {"Ir–Ir": 2.66, "Ir–In": 3.14, "La–Ir": 3.15}, "neighbours": {"La": "12 Ir at 3.15 Å and 4 In at 3.28 Å", "Ir": "6 Ir (3 at 2.66 and 3 at 2.70 Å), 3 In at 3.14 Å and 3 La at 3.15 Å [icosahedron]", "In": "12 Ir at 3.14 Å and 4 La at 3.28 Å"}, "lowest_mixture_of_other_formulas": [{"formula": "LaIr2", "space_group": "Fd-3m", "share_of_atoms": 0.5, "formation_energy_eV_per_atom": -0.781, "structure_is_from": "the Materials Project"}, {"formula": "IrIn2", "space_group": "Fm-3m", "share_of_atoms": 0.25, "formation_energy_eV_per_atom": -0.282, "structure_is_from": "Alexandria"}, {"formula": "Ir", "share_of_atoms": 0.25}], "energy_above_that_mixture_meV_per_atom": 109}, "structure": {"cell": {"a": 7.584}, "sites": [["La", "4a", 0, 0, 0], ["Ir", "16e", 0.6242, 0.6242, 0.6242], ["In", "4c", 0.25, 0.25, 0.25]], "relaxed_in": "r²SCAN", "before_relaxation": {"source": "a calculated one from the Alexandria database", "space_group": "F-43m", "cell": {"a": 7.63}, "sites": [["La", "4a", 0, 0, 0], ["Ir", "16e", 0.6243, 0.6243, 0.6243], ["In", "4c", 0.25, 0.25, 0.25]]}}, "notes_on_the_results": {"notes": ["No lower state came from starting with parallel or opposed spins.", "Spin–orbit coupling's change in the states at the Fermi level is so large that it may come from a sharp peak in the density of states, and is then unreliable."]}, "run_times": {"relaxation_and_ground_state": ["The learned potential PET-MAD, first guess at the structure, which DFT may not use (6 atoms): 15 s on 4 vCPUs (AMD EPYC).", "Our DFT code, r²SCAN single point, 16 runs: from 6 s (6 atoms, 7×7×7 k-mesh, spin-polarised, light settings) to 48 s (12 atoms, 256 k-points, spin-polarised, light settings) on 4 vCPUs, summing to 4.4 min.", "Our DFT code, r²SCAN single point, 2 runs (12 atoms, 216 k-points, spin-polarised, light settings): 15 to 18 s each on 16 vCPUs (Intel Xeon).", "Our DFT code, r²SCAN relaxation (6 atoms, 7×7×7 k-mesh, 4 steps): 14 s on 4 vCPUs (Intel Xeon).", "Our DFT code, r²SCAN single point with band energies (6 atoms, 432 k-points, bands at 72 k-points): 8 s on 4 vCPUs (AMD EPYC).", "Our DFT code, r²SCAN single point with density of states (6 atoms, 6×6×6 k-mesh, 12×12×12 k-mesh for the density of states): 8 s on 4 vCPUs (AMD EPYC).", "Our DFT code, r²SCAN+SOC single point with density of states (6 atoms, 6×6×6 k-mesh, 12×12×12 k-mesh for the density of states): 8 s on 16 vCPUs (AMD EPYC).", "Together these used 32 vCPU-minutes."]}}